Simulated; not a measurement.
{"material": "amorphous Ni₆₁Al₂₅Nb₉Ta₅", "nominal_atomic_percent": {"Al": 25.0, "Nb": 9.0, "Ni": 61.0, "Ta": 5.0}, "how_its_cells_were_made": "The learned potential PET-MAD-S 1.6 cooled 6 melts of about 100 atoms (starting temperature 2000 to 2300 K) at 22 to 25 K/ps, with its pressure corrected to DFT's, to 45% of their starting temperature, and then to 300 K in a few ps. VASP, in r²SCAN at one k-point, without spin, then relaxed each glass's atoms and volume at 0 K. So fast a quench leaves more disorder than a real glass has, and the composition may really crystallise or unmix.", "cells": 6, "density": {"method": "The volume that VASP's r²SCAN gave after the learned potential's quench.", "known_error": "Against 31 measured amorphous metals it was 3% high on average, and its root-mean-square error in a change was 9%.", "g_per_cm3": 8.02}, "resistivity": {"method": "Calculated by the Kubo–Greenwood formula, in r²SCAN without spin, by our plane-wave PAW DFT code, at 500 eV on a shifted 3×3×3 mesh. The formula's delta function is broadened to a half-width of 0.1 eV at 1/e of its height. The cells' conductivities are averaged over the axes and then over the cells. The structure is VASP's relaxed one, with no thermal motion, so the temperature enters only by the Fermi function. Spin–orbit coupling, localisation beyond the cell, and a real sample's impurities, voids and surfaces are left out.", "known_error": "It narrowly missed our bar on 93 measured amorphous metals with under 40% of Mn, Fe and Co. It was about 10% low on average, and the root-mean-square error of the logarithm was 26% (32% among films), against 53% for one constant. By a split made afterwards, the 71 that are based on transition metals give 21% against 28%, with 83% of clearly different pairs in the right order, where our bar is 85%. All ten that measure over 300 µΩ cm came out at 0.4 to 0.7 of that. Only one of the 93 held nitrogen, and none was a boride or phosphide of an early transition metal.", "numerical_tests": "In tests on other cells, a 4×4×4 mesh moved seven resistivities by −2 to +7%. In PBEsol, 200 atoms moved three glasses' by about 1%, and raised a better conductor's by 19%. Our own sum on VASP's matrix elements agreed within 3% in three cells, in r²SCAN and PBEsol.", "cautions": ["Some of these results are doubtful; see the notes after them."], "at_300_k_microohm_cm": 162.0, "its_standard_error_over_the_cells": 4.0, "by_cell_microohm_cm": {"1": 163.0, "2": 167.0, "3": 176.0, "4": 162.0, "5": 159.0, "6": 149.0}, "at_other_broadenings_microohm_cm": {"0.05 eV": 166.0, "0.2 eV": 159.0, "0.4 eV": 157.0}, "notes_on_the_results": {"cautions": ["In cell 3, Bragg reflections are stronger than in most of our glasses, and such partial order can lower the resistivity.", "In cell 5, the program found no broadening at which the conductivity is level at 300 K.", "Among the checked alloys that were calculated at 100 to 200 µΩ cm, one constant did as well as this method (22%), so a small difference from another such alloy may not be real."]}}, "thermal_conductivity": {"method": "The electrons' part is from the same Kubo–Greenwood sums, in r²SCAN without spin, by our plane-wave PAW DFT code. The vibrations' part is by the harmonic theory of Allen and Feldman, in r²SCAN without spin, by our plane-wave PAW DFT code. That relaxed the atoms of cells 1 and 2 again, and found the force constants by perturbation theory, at 500 eV and Γ with the levels smeared by 0.2 eV. They were interpolated to 4×4×4 wavevectors, and the theory's delta function was given a standard deviation of 0.65 to 0.67 meV. The structure is frozen at every temperature. Anharmonicity and the long free paths of sound waves are left out.", "known_error": "It failed our check on 17 totals from laboratories, with a root-mean-square error of the logarithm of 44%, against 42% for a guess from one resistivity for all. Without one paper's three Fe–Sn films, whose values are indirect, those are 27 and 39%. By a split made afterwards, the seven non-magnetic ones, all bulk glasses of Zr or Pd, give 9 and 15%, but are too few to judge by. The electrons' part has the resistivity's error. In five non-magnetic glasses the vibrations' part was 0.4 to 0.8 of what the measured total leaves after the Wiedemann–Franz law. Only room temperature was compared.", "total_at_300_k_w_per_m_k": 5.32, "electrons_part_at_300_k_w_per_m_k": 4.61, "their_lorenz_number_v2_per_k2": 2.49e-08, "vibrations_part_at_300_k_w_per_m_k": 0.71, "total_by_temperature_w_per_m_k": {"100 K": 2.01, "150 K": 2.88, "200 K": 3.71, "250 K": 4.52, "300 K": 5.32, "400 K": 6.91, "500 K": 8.48, "600 K": 10.0}}, "thermopower": {"method": "The same Kubo–Greenwood sums, in r²SCAN without spin, by our plane-wave PAW DFT code.", "known_error": "It isn't converged in the mesh or the broadening, and halving or doubling that flipped its sign in about a third of 270 alloys. In three papers' nine glasses, eight of them based on Ca or Ga, its sign was right, and its root-mean-square error was 4 µV/K, against 6 for guessing zero. It didn't follow their changes with composition.", "at_300_k_microvolt_per_k": 2.7, "its_standard_error_over_the_cells": 1.0, "at_other_broadenings_microvolt_per_k": {"0.05 eV": 4.1, "0.2 eV": 1.6}}, "density_of_states": {"method": "Our sums over the same levels, in r²SCAN without spin, by our plane-wave PAW DFT code, each broadened by exp(−x²/s²) with s = 0.15 eV, and counting both spins.", "known_error": "It wasn't checked against measurements. A measured Sommerfeld coefficient is larger than the bare one, by the electrons' coupling to vibrations and spins.", "at_the_fermi_level_per_ev_and_atom": 0.62, "bare_sommerfeld_coefficient_mj_per_k2_and_mole_of_atoms": 1.5, "by_depth_below_the_fermi_level_per_ev_and_atom": {"0.5 eV": 0.88, "1 eV": 1.61, "1.5 eV": 1.99, "2 eV": 1.82, "2.5 eV": 1.88, "3 eV": 1.81, "3.5 eV": 1.29, "4 eV": 0.9, "4.5 eV": 0.65, "5 eV": 0.41, "5.5 eV": 0.3, "6 eV": 0.24, "6.5 eV": 0.19, "7 eV": 0.16, "7.5 eV": 0.15, "8 eV": 0.13}}, "thermodynamics": {"method": "Our harmonic sums over the modes of cells 1 and 2, in r²SCAN without spin, by our plane-wave PAW DFT code, at constant volume and with no part for electrons or spins.", "known_error": "They weren't checked against measurements. They leave out anharmonicity, expansion, the glass transition and the configurational entropy.", "heat_capacity_j_per_g_k": {"100 K": 0.217, "150 K": 0.296, "200 K": 0.339, "250 K": 0.363, "300 K": 0.378, "400 K": 0.394, "500 K": 0.401, "600 K": 0.406}, "vibrational_entropy_at_300_k_j_per_k_and_mole_of_atoms": 29.0, "zero_point_energy_mev_per_atom": 38.9}, "run_times": ["r²SCAN ground state and Kubo–Greenwood sums in our DFT code, 6 runs (97 to 103 atoms): 183 to 223 s each on 16 vCPUs (AMD EPYC).", "r²SCAN relaxation, perturbation theory and Allen–Feldman sums in our DFT code, 2 runs (97 to 103 atoms): 624 to 694 s each on 16 vCPUs (AMD EPYC)."]}